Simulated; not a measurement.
{"series": "A molecule parts over two of the surface's atoms (the proton's relay: H₂O; the surface: amorphous Al₂O₃ with 7.2 OH per nm²; the atoms to which its halves are drawn: Al and OH)", "what_changes": "the etchant", "about": "These values are gathered from the members' own records, and the series may have further members that aren't given here. A pair of members is compared in the methods that have both. The methods disagree on it if two put it in opposite orders, each by more than any stated margin, and it's otherwise too close to tell if one is within that margin. Signs are counted likewise. A percentage is null where the mean size is within the margin. Agreement between methods doesn't show that they're right.", "quantities": [{"quantity": "the adsorption energy, in eV", "methods_and_checks": ["Plane-wave PAW DFT on slabs in the DFT code, with no zero-point terms. A learned potential proposed the structures, r²SCAN+rVV10 converged them, and any other method is a single point on those. This sort of step hasn't been checked against measurements. Where 17 saddles from the same search were set against experiments, mostly for small molecules on silicon and metals, r²SCAN+rVV10's energy from the gas was off by 0.38 eV on average (70% of their mean size), and too low in 16. RPBE has no dispersion term, so can put a state that dispersion binds, as it does a large adsorbed molecule, far too high. The methods' agreement is therefore also counted without it."], "members": [{"member": "HCl", "note": "Its own record lists a doubt. Its path starts with one bond already parted, for which no saddle was located.", "HSE06-D3(BJ)": -1.41, "rev-vdW-DF2": -1.39, "RPBE": -0.7, "ωB97M-V": -1.27}, {"member": "HF", "note": "Its own record lists a doubt.", "rev-vdW-DF2": -1.51, "RPBE": -0.73, "ωB97M-V": -1.43}]}, {"quantity": "the reaction energy, in eV", "methods_and_checks": ["Plane-wave PAW DFT on slabs in the DFT code, with no zero-point terms. A learned potential proposed the structures, r²SCAN+rVV10 converged them, and any other method is a single point on those. This sort of step hasn't been checked against measurements. Where 17 saddles from the same search were set against experiments, mostly for small molecules on silicon and metals, r²SCAN+rVV10's energy from the gas was off by 0.38 eV on average (70% of their mean size), and too low in 16. RPBE has no dispersion term, so can put a state that dispersion binds, as it does a large adsorbed molecule, far too high. The methods' agreement is therefore also counted without it."], "members": [{"member": "HCl", "note": "Its own record lists a doubt.", "r²SCAN+rVV10": -0.45, "HSE06-D3(BJ)": -0.54, "rev-vdW-DF2": -0.41, "RPBE": -0.41, "ωB97M-V": -0.45}, {"member": "HF", "note": "Its own record lists a doubt. It's to the lowest product found, which is at another bond or site than the path. The path's own is -0.52 eV in r²SCAN+rVV10.", "r²SCAN+rVV10": -0.73, "HSE06-D3(BJ)": -0.69, "rev-vdW-DF2": -0.68, "RPBE": -0.76, "ωB97M-V": -0.7}], "agreement": {"margin": 0.03, "all methods but RPBE": {"on_each_member's_sign": {"agree": 2, "disagree": 0}, "on_each_pair's_order": {"agree": 1, "disagree": 0}}, "all methods": {"on_each_member's_sign": {"agree": 2, "disagree": 0}, "on_each_pair's_order": {"agree": 1, "disagree": 0}}, "HSE06-D3(BJ) against r²SCAN+rVV10": {"on_each_member's_sign": {"agree": 2, "disagree": 0}, "on_each_pair's_order": {"agree": 1, "disagree": 0}, "mean_difference": -0.025, "mean_absolute_difference_as_percent_of_the_mean_size": 11.0, "mean_absolute_difference_in_changes_between_members_as_percent_of_their_mean_size": 46.4}, "rev-vdW-DF2 against r²SCAN+rVV10": {"on_each_member's_sign": {"agree": 2, "disagree": 0}, "on_each_pair's_order": {"agree": 1, "disagree": 0}, "mean_difference": 0.045, "mean_absolute_difference_as_percent_of_the_mean_size": 7.6, "mean_absolute_difference_in_changes_between_members_as_percent_of_their_mean_size": 3.6}, "ωB97M-V against r²SCAN+rVV10": {"on_each_member's_sign": {"agree": 2, "disagree": 0}, "on_each_pair's_order": {"agree": 1, "disagree": 0}, "mean_difference": 0.015, "mean_absolute_difference_as_percent_of_the_mean_size": 2.5, "mean_absolute_difference_in_changes_between_members_as_percent_of_their_mean_size": 10.7}, "RPBE against r²SCAN+rVV10": {"on_each_member's_sign": {"agree": 2, "disagree": 0}, "on_each_pair's_order": {"agree": 1, "disagree": 0}, "mean_difference": 0.005, "mean_absolute_difference_as_percent_of_the_mean_size": 5.9, "mean_absolute_difference_in_changes_between_members_as_percent_of_their_mean_size": 25.0}}}]}